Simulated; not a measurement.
{"title": "On ScF₃(100) at its fivefold site, one Sc atom takes 2 C₂H₅ in exchange for the surface's halide", "sort": "ligand exchange", "process": "A model of a step in thermal atomic layer etching. Materials and reagents are varied systematically, so this pair needn't be a known or workable etch.", "surface": "ScF₃(100) at its fivefold site. The reacting atom is one of the top Sc atoms, chosen for its low coordination. It starts with 5 F as neighbours, of which no F is terminal.", "notation": "Each energy is that of its equation's right side less the left, so it's negative where energy is released. What isn't in square brackets is a gas.", "series": [{"series": "On fluorides and fluorinated surfaces, a metal atom takes 2 C₂H₅ in exchange for the surface's halide", "what_changes": "the surface", "here": "ScF₃(100) at its fivefold site"}, {"series": "On ScF₃(100) at its fivefold site, one Sc atom takes 2 of an anionic ligand in exchange for the surface's halide", "what_changes": "the ligand", "here": "C₂H₅"}, {"series": "On ScF₃(100) at its fivefold site, one Sc atom takes one C₂H₅ after another", "what_changes": "their number", "here": 2}], "method": {"slab": "The slab was cut from the crystal, at r²SCAN+rVV10's lattice, as a stoichiometric and nonpolar one whose ending the learned potential PET-MAD chose. Both its sides were relaxed in r²SCAN+rVV10 before its lowest atoms were held. For this record DFT relaxed all but the 35 held atoms of the slab's 120 (Sc₃₀F₉₀), in a periodic cell of 12.72 by 12.72 Å at 90° (1.62 nm²) that is 32.5 Å high.", "dft": "Plane-wave PAW DFT in our DFT code, with a cutoff of 570 eV (around which the plane waves fade out), the Γ point alone, Gaussian smearing of 0.02 eV and a dipole correction. Each gas is one molecule in a box, at the same cutoff. Structures were converged on r²SCAN+rVV10's own forces, to 0.03 eV/Å unless a doubt says otherwise, by our optimiser, in which a learned potential only chooses the next point. Each energy is then a single point with a search for lower electronic states, magnetic ones included. The values in HSE06-D3(BJ), rev-vdW-DF2, RPBE and ωB97M-V are such single points on r²SCAN+rVV10's structures, and not those methods' own minima or saddles. RPBE has no dispersion term, so can put a state that dispersion binds, as it does a large adsorbed molecule, far too high.", "search": "Each changed surface was searched with the potential PET-MAD-S 1.6, learned from r²SCAN without spin, with D3(BJ) added, in 144 to 624 relaxations from random starts, short hot dynamics, ligands placed anew and hops of anions. Only forms in which every ligand is whole and bonded to the reacting atom, and no other metal atom has moved by over 1.6 Å, were counted. Those counts include a deeper search, from new starts and with more moves of anions, for the surface with 2 C₂H₅ on its Sc atom and 2 F fewer and the surface without its Sc atom and 3 F. For the surface with 1 C₂H₅ on its Sc atom and 1 F fewer, DFT also relaxed a form that was found from another start. The vacancy was also searched without the limit on moves. More starts were then made from these states' forms and their relatives' (with other ligands, or more or fewer, on this slab or a like one), and most were first relaxed and ranked with a second learned potential. Such a start led DFT to the given form of [the surface with 1 C₂H₅ on its Sc atom and 1 F fewer], [the surface without its Sc atom and 3 F] and [the surface without its Sc atom and 3 F, with its other metal atoms free to change sites]. This record's counts and times leave out that ranking, and the starts that weren't kept. Molecules' shapes and spins were searched with the learned potential OrbMol-v2. DFT relaxed the lowest one or few of each, and its own lowest is given. A lower form may exist.", "crystal": "The bulk crystal is ScF₃ in the space group Pm-3m, relaxed in r²SCAN+rVV10, with a 5×5×5 mesh of k-points."}, "known_errors": ["This sort missed our check against the temperatures at which chlorosilanes and TiCl₄ begin to etch fluoride powders, which tests only an order. Over 17 cases, the energy of an atom's whole removal from one flat face in r²SCAN+rVV10 put 28 of 38 like pairs (74%) in the measured order, where the mark was 75% and chance gives 50%. Those cases rest on seven slabs, and no other ligand or sort of surface was tested.", "A search with twice the effort and another seed led DFT to a form of one of the changed surfaces over 0.1 eV lower in 11 of 46 repeated cases (by up to 1.33 eV). Those repeats were made without any deeper search. On halides, slabs with 1.5 to 2.1 times the atoms changed 12 cases' energies by 0.076 eV on average (2.1% of their mean size), and by at most 0.22. VASP, on the same structures and where it found the same total moments, changed 26 cases' energies by 0.035 eV on average (1.3% of their mean size), and by at most 0.18. A finer k-mesh changed 24 cases' energies by 0.007 eV on average (0.2% of their mean size), and by at most 0.08.", "With two or more ligands on the atom, one search alone can miss a far lower form. ", "Molecules and crystals passed our check of the changes between like cases, against measured or tabulated enthalpies, which include the vibrations that these energies lack. r²SCAN+rVV10's mean errors, with their shares of the enthalpies' mean size, were 0.17 eV (5%) for 19 sublimations of halides, 0.10 eV (9%) for 13 gaseous dimers and adducts, 0.31 eV (33%) for 9 gas reactions that each exchange two to four F for Cl (half of it from InF₃ alone) and 0.33 eV (35%) for 4 reactions that form gaseous acetylacetonates. In the first two groups its values mostly lie above the enthalpies. On r²SCAN+rVV10's structures the four shares were 4, 8, 50 and 52% in HSE06-D3(BJ); 11, 10, 39 and 46% in rev-vdW-DF2; 43, 42, 41 and 53% in RPBE; 4, 5, 35 and 24% in ωB97M-V.", "Energies are electronic ones, extrapolated to no smearing, with no zero-point, thermal or entropy terms and no spin–orbit coupling. They hold for this slab and coverage, and the slab's size wasn't varied for this case.", "These are differences between minima. No barrier was calculated, nor any decomposition of the ligands, and each gas is the one written molecule, though some would condense or form larger ones."], "doubts": ["Some of these results are doubtful; see the notes after them."], "values": [{"quantity": "energy to take up the last ligand from its acid", "definition": "[the surface with 1 C₂H₅ on its Sc atom and 1 F fewer] + C₂H₆ → [the surface with 2 C₂H₅ on its Sc atom and 2 F fewer] + HF", "eV": {"r²SCAN+rVV10": 2.72, "HSE06-D3(BJ)": 2.64, "rev-vdW-DF2": 2.66, "RPBE": 3.03, "ωB97M-V": 2.75}, "agreement": "The 4 methods with dispersion agree on the sign, and span 0.11 eV, or 4% of r²SCAN+rVV10's value. RPBE, without dispersion, has the same sign as r²SCAN+rVV10."}, {"quantity": "energy for the atom to leave with its ligands", "definition": "[the surface with 2 C₂H₅ on its Sc atom and 2 F fewer] → [the surface without its Sc atom and 3 F] + ScF(C₂H₅)₂", "eV": {"r²SCAN+rVV10": 4.92, "HSE06-D3(BJ)": 5.15, "rev-vdW-DF2": 4.51, "RPBE": 3.29, "ωB97M-V": 4.92}, "agreement": "The 4 methods with dispersion agree on the sign, and span 0.64 eV, or 13% of r²SCAN+rVV10's value. RPBE, without dispersion, has the same sign as r²SCAN+rVV10."}, {"quantity": "energy for the atom to leave as its plain halide", "definition": "[the starting surface] → [the surface without its Sc atom and 3 F] + ScF₃", "eV": {"r²SCAN+rVV10": 5.04, "HSE06-D3(BJ)": 5.53, "rev-vdW-DF2": 4.78, "RPBE": 4.57, "ωB97M-V": 5.09}, "agreement": "The 4 methods with dispersion agree on the sign, and span 0.75 eV, or 15% of r²SCAN+rVV10's value. RPBE, without dispersion, has the same sign as r²SCAN+rVV10."}, {"quantity": "energy of the whole removal from this site", "definition": "[the starting surface] + 2 C₂H₆ → [the surface without its Sc atom and 3 F] + ScF(C₂H₅)₂ + 2 HF", "eV": {"r²SCAN+rVV10": 10.29, "HSE06-D3(BJ)": 10.63, "rev-vdW-DF2": 9.95, "RPBE": 9.87, "ωB97M-V": 10.33}, "agreement": "The 4 methods with dispersion agree on the sign, and span 0.68 eV, or 7% of r²SCAN+rVV10's value. RPBE, without dispersion, has the same sign as r²SCAN+rVV10."}, {"quantity": "energy of the vacancy's healing", "definition": "[the surface without its Sc atom and 3 F] → [the surface without its Sc atom and 3 F, with its other metal atoms free to change sites]", "eV": {"r²SCAN+rVV10": -0.47, "HSE06-D3(BJ)": -0.46, "rev-vdW-DF2": -0.44, "ωB97M-V": -0.5}}, {"quantity": "energy of the whole removal from the bulk crystal", "definition": "[one Sc atom's share of the bulk crystal] + 2 C₂H₆ → ScF(C₂H₅)₂ + 2 HF", "eV": {"r²SCAN+rVV10": 9.01, "HSE06-D3(BJ)": 8.8, "rev-vdW-DF2": 8.44, "RPBE": 7.78, "ωB97M-V": 9.03}, "agreement": "The 4 methods with dispersion agree on the sign, and span 0.59 eV, or 7% of r²SCAN+rVV10's value. RPBE, without dispersion, has the same sign as r²SCAN+rVV10."}, {"quantity": "energy to take up the last ligand from another reagent", "definition": "[the surface with 1 C₂H₅ on its Sc atom and 1 F fewer] + Zn(C₂H₅)₂ → [the surface with 2 C₂H₅ on its Sc atom and 2 F fewer] + ZnF(C₂H₅)", "eV": {"r²SCAN+rVV10": 1.4, "HSE06-D3(BJ)": 1.42, "rev-vdW-DF2": 1.39, "ωB97M-V": 1.49}}, {"quantity": "energy of the whole removal from this site by that reagent", "definition": "[the starting surface] + 2 Zn(C₂H₅)₂ → [the surface without its Sc atom and 3 F] + ScF(C₂H₅)₂ + 2 ZnF(C₂H₅)", "eV": {"r²SCAN+rVV10": 7.65, "HSE06-D3(BJ)": 8.19, "rev-vdW-DF2": 7.41, "RPBE": 7.31, "ωB97M-V": 7.81}, "agreement": "The 4 methods with dispersion agree on the sign, and span 0.78 eV, or 10% of r²SCAN+rVV10's value. RPBE, without dispersion, has the same sign as r²SCAN+rVV10."}], "notes": ["In the search for the surface with 2 C₂H₅ on its Sc atom and 2 F fewer, the learned potential met a form 3.00 eV below its own lowest, in which a ligand broke up or bonded to another atom than a metal's, and which DFT didn't calculate. That potential is unreliable where electrons pass to such a metal: it put a hydride on ZrF₄ 2.2 eV lower with its H moved to an F, which in r²SCAN+rVV10 is 2.7 eV higher.", "With 2 C₂H₅, a form with a ligand on a neighbouring atom may lie lower.", "The energies of leaving and removal are to the vacancy at the atom's own site. Adding the energy of healing gives them once its neighbours have moved. The healed form includes a wider rearrangement of the slab."], "states": {"about": "All of these are r²SCAN+rVV10's, unless a key names another method. An atom's number is its place in the cell, and a bonded neighbour is any atom within about 1.3 times the sum of the covalent radii. A slab's gap and edges are those of the whole thin slab at its k-points, surface states and underside included, so they aren't the material's own. Where a molecule has no bound empty level, its LUMO is a state of its box. The dipole is the whole cell's, and is positive where its positive end is on top. Numbers differ from state to state. Positions are those of the reacting atom, its ligands and their bonded neighbours, or of the atoms around a vacancy, with the vacuum along +z.", "each": [{"state": "the starting surface", "formula": "Sc₃₀F₉₀", "bonded_neighbours_Å": {"Sc23": "F70 1.92, F97 1.98, F98 1.99, F99 1.99, F92 1.99"}, "bonds_that_tie_it_to_the_surface_Å": {"Sc23": [1.92, 1.98, 1.99, 1.99, 1.99]}, "bader_charges_e": {"Sc23": 2.27}, "gap_eV": {"r²SCAN+rVV10": 5.96, "HSE06-D3(BJ)": 7.66}, "band_edges_from_the_vacuum_eV": {"r²SCAN+rVV10": {"highest_filled": -10.08, "lowest_empty": -4.12}, "HSE06-D3(BJ)": {"highest_filled": -11.18, "lowest_empty": -3.52}}, "dipole_e_Å": 0.01, "positions_Å": "Sc23 8.91 1.27 15.91; F70 8.82 1.41 13.99; F92 10.78 0.63 16.08; F97 9.55 3.12 16.28; F98 7.06 1.87 16.30; F99 8.31 -0.61 16.11"}, {"state": "the surface with 1 C₂H₅ on its Sc atom and 1 F fewer", "formula": "Sc₃₀C₂H₅F₈₉", "other_starts_relaxed_by_dft_lie_higher_by_eV": [0.08, 0.32, 0.67, 0.69], "bonded_neighbours_Å": {"Sc23": "F70 2.00, F92 2.01, F97 2.01, F111 2.12, F98 2.14, C120 2.42"}, "bonds_that_tie_it_to_the_surface_Å": {"Sc23": [2.0, 2.01, 2.01, 2.12, 2.14]}, "ligands'_bonds_to_metal_atoms_Å": ["C₂H₅: C120–Sc22 2.52, C120–Sc23 2.42"], "rise_from_its_starting_place_Å": -0.03, "bader_charges_e": {"Sc23": 2.21, "C120": -0.47, "sum over the ligands": -0.52}, "gap_eV": {"r²SCAN+rVV10": 3.12, "HSE06-D3(BJ)": 4.31}, "dipole_e_Å": 0.76}, {"state": "the surface with 2 C₂H₅ on its Sc atom and 2 F fewer", "formula": "Sc₃₀C₄H₁₀F₈₈", "other_starts_relaxed_by_dft_lie_higher_by_eV": [0.0, 0.16, 0.16], "bonded_neighbours_Å": {"Sc23": "F91 2.02, F96 2.02, F110 2.03, F97 2.09, C126 2.46, C119 2.51, C120 2.55"}, "bonds_that_tie_it_to_the_surface_Å": {"Sc23": [2.02, 2.02, 2.03, 2.09]}, "ligands'_bonds_to_metal_atoms_Å": ["C₂H₅: C119–Sc23 2.51, C119–Sc24 2.31, C120–Sc23 2.55", "C₂H₅: C126–Sc22 2.48, C126–Sc23 2.46, C127–Sc22 2.65, H131–Sc22 2.15"], "rise_from_its_starting_place_Å": 0.03, "bader_charges_e": {"Sc23": 2.14, "C119": -0.51, "C126": -0.48, "sum over the ligands": -1.06}, "gap_eV": {"r²SCAN+rVV10": 3.08, "HSE06-D3(BJ)": 4.27}, "band_edges_from_the_vacuum_eV": {"r²SCAN+rVV10": {"highest_filled": -6.04, "lowest_empty": -2.96}, "HSE06-D3(BJ)": {"highest_filled": -6.57, "lowest_empty": -2.3}}, "dipole_e_Å": 1.05, "positions_Å": "Sc22 10.26 5.41 16.05; Sc23 8.69 0.81 15.94; Sc24 7.62 -2.38 16.00; F91 10.60 0.19 15.88; F96 6.83 1.59 16.13; F97 7.96 -0.81 14.83; F110 8.86 1.48 14.02; C119 8.22 -0.92 17.69; C120 8.68 0.33 18.44; H121 8.90 -1.74 17.97; H122 7.21 -1.18 18.07; H123 8.03 1.19 18.26; H124 9.72 0.60 18.21; H125 8.67 0.21 19.53; C126 9.46 3.10 16.43; C127 9.54 3.60 17.85; H128 8.67 3.49 15.80; H129 10.40 2.91 15.91; H130 8.57 3.60 18.34; H131 9.91 4.66 18.03; H132 10.24 3.02 18.45"}, {"state": "C₂H₆", "formula": "C₂H₆", "bonded_neighbours_Å": {"H1": "C2 1.09"}, "bader_charges_e": {"H1": -0.02, "C2": 0.06}}, {"state": "HF", "formula": "HF", "bonded_neighbours_Å": {"H1": "F2 0.92"}, "bader_charges_e": {"H1": 0.72, "F2": -0.72}}, {"state": "the surface without its Sc atom and 3 F", "formula": "Sc₂₉F₈₇", "other_starts_relaxed_by_dft_lie_higher_by_eV": [0.4, 0.5, 0.62, 0.79], "bonded_neighbours_Å": {"Sc13": "F39 1.91, F69 2.00, F68 2.00, F70 2.00, F61 2.01", "Sc25": "F100 1.99, F109 2.03, F77 2.04, F90 2.04, F99 2.08, F101 2.21", "Sc23": "F97 2.00, F108 2.01, F95 2.02, F71 2.03, F92 2.11, F96 2.16", "Sc24": "F74 1.98, F98 2.00, F94 2.00, F108 2.13, F97 2.13, F99 2.14", "Sc28": "F86 2.00, F105 2.01, F106 2.03, F89 2.04, F109 2.11, F100 2.14", "F95": "Sc23 2.02, Sc22 2.11", "F90": "Sc25 2.04, Sc29 2.09"}, "gap_eV": {"r²SCAN+rVV10": 5.6, "HSE06-D3(BJ)": 7.32}, "dipole_e_Å": 0.18, "positions_Å": "Sc13 8.92 1.25 11.89; Sc23 7.74 -3.77 15.88; Sc24 6.18 -6.68 15.83; Sc25 3.96 2.60 15.89; Sc28 1.01 4.07 15.81; F90 2.55 1.25 15.30; F95 9.05 -5.18 15.27"}, {"state": "ScF(C₂H₅)₂", "formula": "ScC₄H₁₀F", "other_starts_relaxed_by_dft_lie_higher_by_eV": [0.02], "bonded_neighbours_Å": {"Sc1": "F2 1.85, H7 2.17, H14 2.17, C10 2.17, C3 2.17, C4 2.55, C11 2.55"}, "bader_charges_e": {"Sc1": 1.88, "F2": -0.74, "C3": -0.41, "C10": -0.41}, "homo_lumo_gap_eV": {"r²SCAN+rVV10": 3.46, "HSE06-D3(BJ)": 4.34}, "positions_Å": "Sc1 8.05 8.63 8.75; F2 8.98 7.20 8.02; C3 6.75 9.77 7.44; C4 7.97 10.67 7.22; H5 6.38 9.36 6.50; H6 5.95 10.29 7.96; H7 8.82 10.49 7.96; H8 7.79 11.74 7.36; H9 8.44 10.52 6.26; C10 7.58 8.56 10.87; C11 8.87 9.35 11.06; H12 7.59 7.63 11.43; H13 6.70 9.14 11.14; H14 9.30 9.79 10.10; H15 9.69 8.74 11.44; H16 8.79 10.25 11.67"}, {"state": "ScF₃", "formula": "ScF₃", "bonded_neighbours_Å": {"Sc1": "F3 1.84, F4 1.84, F2 1.84"}, "bader_charges_e": {"Sc1": 2.16, "F4": -0.72}}, {"state": "the surface without its Sc atom and 3 F, with its other metal atoms free to change sites", "formula": "Sc₂₉F₈₇", "other_starts_relaxed_by_dft_lie_higher_by_eV": [0.77, 0.79, 0.99, 1.0, 1.0, 1.1, 1.26], "bonded_neighbours_Å": {"Sc29": "F69 1.92, F96 1.96, F97 2.02, F91 2.02, F95 2.12", "F95": "Sc22 2.11, Sc29 2.12", "F69": "Sc29 1.92, Sc13 2.10", "F97": "Sc29 2.02, Sc23 2.17", "F96": "Sc29 1.96, Sc25 2.12", "F91": "Sc29 2.02, Sc26 2.12", "Sc26": "F81 1.95, F103 2.03, F104 2.04, F98 2.08, F109 2.09, F91 2.12", "Sc21": "F63 1.96, F105 2.04, F93 2.07, F107 2.10, F108 2.10, F92 2.10"}, "gap_eV": {"r²SCAN+rVV10": 5.53, "HSE06-D3(BJ)": 7.13}, "dipole_e_Å": 1.14}, {"state": "Zn(C₂H₅)₂", "formula": "ZnC₄H₁₀", "bonded_neighbours_Å": {"Zn1": "C2 1.93, C9 1.93"}, "bader_charges_e": {"Zn1": 0.78, "C9": -0.31}}, {"state": "ZnF(C₂H₅)", "formula": "ZnC₂H₅F", "bonded_neighbours_Å": {"Zn1": "F2 1.74, C3 1.90"}, "bader_charges_e": {"Zn1": 0.99, "F2": -0.72, "C3": -0.27}}]}, "notes_on_the_results": {"doubts": ["In the surface without its Sc atom and 3 F, 3 atoms that lay over 6 Å from the site have moved by over 0.9 Å, so its energy includes a wider rearrangement, and may depend on the cell.", "Against the bulk crystal the vacancy costs 1.28 eV in r²SCAN+rVV10 but 1.83 in HSE06-D3(BJ), so its form may be peculiar to the former."]}, "run_times": ["r²SCAN+rVV10 relaxation in our DFT code, with the learned potential PET-MAD choosing the steps, 24 runs (116 to 132 atoms): 44 to 630 s each on 16 vCPUs (AMD EPYC, AMD EPYC 9755, Intel Xeon, Intel Xeon 6975P-C).", "r²SCAN+rVV10 single point in our DFT code, with a search for lower electronic states, 24 runs (116 to 132 atoms): 87 to 397 s each on 16 vCPUs (AMD EPYC, AMD EPYC 9755, Intel Xeon, Intel Xeon 6975P-C, Intel Xeon Platinum 8488C).", "search for low forms with the learned potential PET-MAD and D3(BJ), 5 runs (116 to 132 atoms): 1,313 to 6,120 s each on 16 vCPUs (AMD EPYC, Intel Xeon).", "search for low forms with the learned potential PET-MAD and D3(BJ), 3 runs (116 to 120 atoms): 1,536 to 3,007 s each on 32 vCPUs (AMD EPYC).", "rev-vdW-DF2 single point in our DFT code, with a search for lower electronic states, 5 runs (116 to 132 atoms): 55 to 154 s each on 16 vCPUs (AMD EPYC, AMD EPYC 9755).", "RPBE single point in our DFT code, with a search for lower electronic states, 5 runs (116 to 132 atoms): 38 to 162 s each on 16 vCPUs (AMD EPYC, AMD EPYC 9755, Intel Xeon).", "HSE06-D3(BJ) single point in our DFT code, with a search for lower electronic states, 5 runs (116 to 132 atoms): 18 to 24 s each on one H100.", "ωB97M-V single point in our DFT code, with a search for lower electronic states (120 atoms): 54 s on one H200.", "ωB97M-V single point in our DFT code, with a search for lower electronic states, 4 runs (116 to 132 atoms): 52 to 70 s each on one H100.", "search for a molecule's low forms with the learned potential OrbMol-v2, 6 runs (2 to 16 atoms): 11 to 73 s each on 8 vCPUs (AMD EPYC, Intel Xeon).", "r²SCAN+rVV10 relaxation of a molecule in our DFT code, with the learned potential OrbMol-v2 choosing the steps, 7 runs (2 to 16 atoms): 12 to 157 s each on 16 vCPUs (AMD EPYC, Intel Xeon).", "r²SCAN+rVV10 single point of a molecule in our DFT code, with a search for lower electronic states, 7 runs (2 to 16 atoms): 32 to 246 s each on 8 vCPUs (AMD EPYC, AMD EPYC 9755, Intel Xeon).", "rev-vdW-DF2 single point of a molecule in our DFT code, with a search for lower electronic states, 6 runs (2 to 16 atoms): 18 to 53 s each on 8 vCPUs (AMD EPYC, AMD EPYC 9755).", "RPBE single point of a molecule in our DFT code, with a search for lower electronic states, 6 runs (2 to 16 atoms): 9 to 26 s each on 8 vCPUs (AMD EPYC, AMD EPYC 9755).", "HSE06-D3(BJ) single point of a molecule in our DFT code, with a search for lower electronic states, 3 runs (2 to 8 atoms): 19 to 24 s each on 8 vCPUs (AMD EPYC).", "ωB97M-V single point of a molecule in our DFT code, with a search for lower electronic states, 3 runs (2 to 8 atoms): 60 to 66 s each on 8 vCPUs (AMD EPYC).", "HSE06-D3(BJ) single point of a molecule in our DFT code, with a search for lower electronic states (16 atoms): 10 s on one H100.", "ωB97M-V single point of a molecule in our DFT code, with a search for lower electronic states (16 atoms): 20 s on one H100.", "HSE06-D3(BJ) single point of a molecule in our DFT code, with a search for lower electronic states, 2 runs (9 to 15 atoms): 10 to 13 s each on one H200.", "ωB97M-V single point of a molecule in our DFT code, with a search for lower electronic states, 2 runs (9 to 15 atoms): 15 to 20 s each on one H200.", "r²SCAN+rVV10 single point of the bulk crystal in our DFT code, with a search for lower electronic states (4 atoms): 5 s on 16 vCPUs (AMD EPYC).", "rev-vdW-DF2 single point of the bulk crystal in our DFT code, with a search for lower electronic states (4 atoms): 4 s on 16 vCPUs (AMD EPYC).", "RPBE single point of the bulk crystal in our DFT code, with a search for lower electronic states (4 atoms): 5 s on 16 vCPUs (AMD EPYC).", "HSE06-D3(BJ) single point of the bulk crystal in our DFT code, with a search for lower electronic states (4 atoms): 13 s on one H200.", "ωB97M-V single point of the bulk crystal in our DFT code, with a search for lower electronic states (4 atoms): 16 s on one H200."]}